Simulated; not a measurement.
{"material": "amorphous W₇₈Mo₁₆La₆", "family": "amorphous metals", "design": {"base": "W", "second": "La", "second_percent": 6, "third": "Mo", "third_percent": 16, "fourth": null, "fourth_percent": 0}, "nominal_atomic_percent": {"La": 6.0, "Mo": 16.0, "W": 78.0}, "method": "One cell of this glass, which learned potentials quenched from the melt and DFT then relaxed. One cell's values scatter about the glass's. So fast a quench leaves more disorder than a real glass has, and the composition may really crystallise or unmix. VASP then calculated the cells in r²SCAN at one k-point, without spin. A cell counts as relaxed if no force is over 0.15 eV/Å. For the moduli, our DFT code relaxed the atoms of this cell further, to a tolerance of 0.01 eV/Å, in r²SCAN at one k-point, at VASP's volume and with spin treated as in VASP. No atom moved by more than 0.03 Å. Our DFT code then relaxed the atoms again under each of six strains, at ±1%. A cell gives no moduli if an atom then moves by over 0.15 Å. One k-point is coarse for a metal, so a finer mesh could move the moduli either way. The moduli are Voigt's averages, an upper bound. Neighbours are counted within the mean of their solid-angle shells, and their means are over the atoms. The mean bond length averages each kind of bond's median. The formation energy is from the elements' crystals and molecules, whose runs had their own cutoff and k-meshes, with no correction.", "check_against_measurements": {"summary": "Against measurements on amorphous metals, this method's mean error, and its root-mean-square error in a change, were: density 3% high and 9% (31 cases); Young's modulus 9% low and 17% (58 cases, and 2 with no value). Over amorphous materials of all sorts, they were 1% high and 2% for 50 bond lengths, and 1% high and 13% for 53 coordination numbers. No formation energy or thermal conductivity was compared. Magnetisations were compared almost only for alloys rich in Fe, Co and Ni. The spins start parallel, so a dilute alloy can keep a moment here and really be no ferromagnet, as Co₄₅Y₅₅ did, with 0.12 T. Moduli for which DFT relaxed the atoms under strain, as here, weren't compared with measurements. In those that were, a learned potential proposed how the atoms shift, which relaxes them less fully, and so gives stiffer values. So this record's method is probably further below measured moduli, on average, than that comparison shows.", "properties": {"density": {"bar": "missed, with an error in a change of 9%, against a bar of 5.5% and 80% for predicting no change", "least_change_taken_as_resolved": "10%"}, "Young's modulus": {"bar": "unchecked", "least_change_taken_as_resolved": "22%"}}}, "atoms_in_the_cell": {"La": 6, "Mo": 16, "W": 78}, "density_g_per_cm3": 15.972, "youngs_modulus_gpa": 148.86, "mean_coordination": 12.84, "mean_bond_length_angstrom": 2.944, "formation_energy_ev_per_atom": 0.457, "bulk_modulus_gpa": 216.381, "shear_modulus_gpa": 53.727, "failures": [], "structure_from_the_learned_potential": {"cubic_cell_side_angstrom": 12.047, "positions_angstrom": {"La": [[4.796, 6.854, 10.071], [7.658, 0.555, 11.392], [9.253, 0.6, 8.637], [9.411, 9.419, 0.882], [6.934, 4.436, 11.158], [6.006, 2.136, 8.588]], "Mo": [[10.364, 11.124, 10.991], [12.019, 5.19, 6.17], [1.603, 9.951, 4.047], [9.705, 0.021, 5.596], [11.293, 10.536, 8.422], [4.553, 8.257, 1.0], [11.814, 5.365, 11.21], [2.224, 9.278, 1.166], [4.534, 11.233, 0.656], [8.895, 3.209, 1.487], [0.114, 6.055, 3.457], [0.754, 7.714, 5.662], [2.071, 5.979, 0.657], [4.2, 4.089, 8.872], [8.655, 9.795, 9.398], [8.269, 2.254, 6.109]], "W": [[6.804, 4.316, 5.384], [2.969, 2.183, 4.387], [4.554, 1.749, 11.212], [2.452, 2.04, 9.551], [1.26, 8.681, 8.342], [11.701, 3.339, 9.03], [3.434, 1.924, 1.507], [6.242, 9.45, 8.621], [5.95, 9.044, 5.73], [9.626, 5.604, 9.546], [1.989, 11.384, 9.097], [11.552, 8.728, 3.199], [7.289, 5.172, 2.601], [3.927, 9.884, 7.691], [9.462, 6.003, 0.228], [10.201, 3.202, 11.224], [2.569, 11.8, 2.667], [5.59, 1.637, 5.459], [6.938, 11.291, 4.524], [2.305, 4.279, 2.494], [8.611, 9.744, 6.648], [0.47, 3.465, 4.305], [10.379, 1.986, 3.672], [10.645, 1.093, 0.944], [0.36, 0.876, 7.671], [9.481, 5.14, 6.882], [4.404, 9.666, 3.233], [6.184, 2.509, 1.32], [1.698, 7.452, 10.61], [2.569, 5.398, 4.97], [3.906, 11.385, 5.167], [6.805, 8.226, 3.152], [10.474, 7.93, 7.789], [10.9, 2.644, 6.351], [0.027, 0.818, 10.47], [3.727, 4.042, 11.812], [10.186, 7.3, 5.3], [3.35, 0.992, 7.141], [0.239, 10.94, 1.222], [6.327, 9.517, 11.282], [8.006, 7.555, 10.292], [8.976, 3.276, 8.687], [0.877, 0.734, 5.054], [7.658, 6.773, 5.11], [1.727, 3.284, 7.004], [2.449, 7.391, 3.053], [5.097, 6.618, 6.788], [5.275, 0.613, 2.963], [1.98, 4.783, 9.922], [0.567, 9.886, 10.93], [11.433, 4.202, 1.669], [7.799, 7.37, 7.669], [0.129, 6.094, 8.54], [6.903, 4.923, 7.92], [4.926, 3.632, 3.391], [6.182, 11.652, 7.103], [0.812, 1.714, 2.269], [9.497, 6.811, 2.729], [3.291, 8.355, 5.614], [4.312, 3.96, 6.26], [4.941, 6.471, 4.142], [11.866, 7.422, 0.911], [4.649, 11.663, 9.645], [2.253, 0.022, 11.808], [7.535, 2.354, 3.64], [3.427, 9.575, 10.579], [8.919, 9.565, 4.032], [1.671, 10.625, 6.58], [11.069, 11.462, 3.387], [9.645, 4.513, 4.259], [2.581, 6.266, 7.582], [1.169, 2.978, 11.92], [11.282, 9.99, 5.801], [4.788, 5.688, 1.628], [10.873, 7.998, 10.36], [6.686, 10.379, 1.726], [7.063, 7.27, 0.754], [8.524, 0.216, 2.566]]}}, "structure_relaxed_by_dft": {"cubic_cell_side_angstrom": 12.021, "positions_angstrom": {"La": [[4.746, 6.88, 10.035], [7.593, 0.507, 11.49], [9.11, 0.551, 8.664], [9.385, 9.424, 0.878], [6.906, 4.429, 11.119], [6.023, 2.188, 8.565]], "Mo": [[10.292, 11.184, 11.011], [11.996, 5.14, 6.162], [1.614, 9.944, 4.002], [9.762, 12.016, 5.648], [11.283, 10.52, 8.395], [4.511, 8.226, 1.008], [11.818, 5.375, 11.159], [2.204, 9.325, 1.15], [4.52, 11.241, 0.67], [8.883, 3.221, 1.489], [0.129, 6.041, 3.47], [0.785, 7.689, 5.655], [2.146, 5.962, 0.611], [4.213, 4.174, 8.796], [8.701, 9.672, 9.46], [8.248, 2.133, 6.021]], "W": [[6.814, 4.283, 5.329], [2.954, 2.138, 4.391], [4.563, 1.739, 11.149], [2.457, 2.031, 9.537], [1.253, 8.694, 8.35], [11.707, 3.361, 9.046], [3.396, 1.947, 1.499], [6.297, 9.503, 8.619], [5.914, 9.029, 5.708], [9.62, 5.587, 9.499], [1.968, 11.366, 9.066], [11.532, 8.693, 3.22], [7.274, 5.154, 2.582], [3.935, 9.833, 7.687], [9.487, 5.971, 0.223], [10.198, 3.222, 11.211], [2.561, 11.816, 2.654], [5.614, 1.643, 5.438], [6.918, 11.239, 4.563], [2.279, 4.262, 2.463], [8.607, 9.715, 6.684], [0.462, 3.425, 4.31], [10.354, 1.97, 3.681], [10.6, 1.103, 0.981], [0.346, 0.896, 7.681], [9.451, 5.13, 6.844], [4.392, 9.611, 3.243], [6.116, 2.502, 1.319], [1.654, 7.461, 10.597], [2.582, 5.378, 4.982], [3.895, 11.369, 5.166], [6.83, 8.18, 3.116], [10.46, 7.918, 7.752], [10.835, 2.637, 6.358], [12.016, 0.867, 10.405], [3.673, 3.996, 11.766], [10.178, 7.268, 5.277], [3.338, 0.967, 7.122], [0.23, 11.012, 1.203], [6.321, 9.478, 11.303], [7.934, 7.488, 10.308], [9.041, 3.279, 8.611], [0.856, 0.76, 5.094], [7.638, 6.764, 5.119], [1.737, 3.224, 6.962], [2.42, 7.374, 3.048], [5.1, 6.592, 6.74], [5.253, 0.561, 2.958], [1.975, 4.77, 9.883], [0.521, 9.879, 10.876], [11.425, 4.173, 1.687], [7.756, 7.377, 7.658], [0.176, 6.128, 8.5], [6.908, 4.926, 7.85], [4.872, 3.616, 3.375], [6.116, 11.633, 7.074], [0.792, 1.729, 2.253], [9.484, 6.794, 2.742], [3.293, 8.327, 5.591], [4.316, 3.898, 6.213], [4.948, 6.459, 4.09], [11.846, 7.38, 0.927], [4.616, 11.627, 9.605], [2.254, 0.081, 11.743], [7.49, 2.373, 3.553], [3.401, 9.607, 10.614], [8.916, 9.551, 4.045], [1.699, 10.598, 6.555], [11.04, 11.409, 3.399], [9.651, 4.519, 4.203], [2.622, 6.211, 7.508], [1.13, 2.993, 11.898], [11.29, 9.938, 5.791], [4.761, 5.663, 1.608], [10.811, 7.969, 10.341], [6.677, 10.366, 1.776], [7.038, 7.229, 0.774], [8.536, 0.199, 2.62]]}}, "run_times": ["tight r²SCAN relaxation in our DFT code, 6 runs (100 atoms): 34 to 94 s each on 16 vCPUs (AMD EPYC, Intel Xeon).", "r²SCAN relaxations in our DFT code at a strain of each sign, 23 runs (100 atoms): 65 to 329 s each on 16 vCPUs (AMD EPYC, Intel Xeon)."]}